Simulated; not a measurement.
{"formula": "ScAl3C3", "space_group": "P6_3/mmc", "property": "Seebeck coefficient against doping and temperature", "of": {"carriers": "electrons"}, "method": {"name": "Boltzmann equation at a constant relaxation time, on HSE06's bands with spin–orbit coupling, as our own script fitted them to its levels and r²SCAN's", "program": "The DFT code and BoltzTraP2 26.3.1", "known_error": "In our tests on 16 doped crystals with gaps under 1 eV in r²SCAN, it missed 66 measured coefficients by 20 μV/K in the median, and nine in ten by under 70. Our checks add no k-points between the lines that a note describes, so a value can occasionally be off by several times what they show, above all where many bands cross near an edge, as in a supercell."}, "notes": ["Each mass is that of one parabolic band with as many electrons and the same conductivity or Seebeck coefficient. Those are of the electrons alone, and count the undoped crystal's own among them.", "The values without an axis are for grains of all orientations side by side.", "While one sign of carrier conducts, the coefficient depends on how the relaxation time changes with energy, and not on its length. The second set of values has scattering in proportion to the density of states, which in doped crystals missed measurements by more, nearly always falling short, and sometimes had the wrong sign.", "The highest power factor is sought among the dopings of 10¹⁷ to 10²¹ per cm³ that give the coefficient the carriers' own sign, and leave the Fermi level within 0.5 eV of the gap.", "Doping only moves the Fermi level in the static crystal's bands, which is crude at 10²¹ per cm³. Phonon drag and polarons are left out, and whether the crystal can be so doped or so heated isn't calculated.", "The remaining notes are on the crystal's structure and ground state.", "In an intermetallic compound, boride, carbide or silicide of a transition metal, the gap in r²SCAN can be too wide as well as too narrow."], "caution": "Some of these results are doubtful; see the notes after them.", "values": {"net_doping_per_cm3": [1e+18, 1e+19, 1e+20, 1e+21], "seebeck_coefficient_microvolt_per_K": {"300 K": [-498, -302, -127, -36], "600 K": [-588, -393, -205, -68], "900 K": [-336, -441, -256, -96]}, "seebeck_coefficient_with_scattering_by_density_of_states_microvolt_per_K": {"300 K": [-451, -256, -91, -12], "600 K": [-533, -341, -156, -36], "900 K": [-75, -375, -201, -60]}, "seebeck_coefficient_by_axis_microvolt_per_K": {"a": {"300 K": [-498, -302, -128, -39], "600 K": [-592, -396, -207, -73], "900 K": [-517, -450, -260, -102]}, "c": {"300 K": [-495, -299, -124, -11], "600 K": [-569, -382, -191, null], "900 K": [119, -390, -228, null]}}, "conductivity_over_relaxation_time_1e18_per_ohm_m_s": {"300 K": [0.075, 0.75, 7.3, 63], "600 K": [0.072, 0.72, 7.1, 61], "900 K": [0.13, 0.69, 6.8, 60]}, "conductivity_over_relaxation_time_by_axis_1e18_per_ohm_m_s": {"a": {"300 K": [0.093, 0.93, 9.2, 83], "600 K": [0.09, 0.9, 8.9, 82], "900 K": [0.14, 0.88, 8.6, 80]}, "c": {"300 K": [0.039, 0.39, 3.7, 23], "600 K": [0.036, 0.36, 3.4, null], "900 K": [0.11, 0.32, 3.0, null]}}, "undoped_seebeck_coefficient_microvolt_per_K": {"600 K": -46, "900 K": -58}, "undoped_seebeck_coefficient_with_scattering_by_density_of_states_microvolt_per_K": {"600 K": 302, "900 K": 194}, "undoped_seebeck_coefficient_by_axis_microvolt_per_K": {"a": {"600 K": -510, "900 K": -384}, "c": {"600 K": 489, "900 K": 357}}, "undoped_conductivity_over_relaxation_time_1e18_per_ohm_m_s": {"600 K": 0.0054, "900 K": 0.11}, "undoped_conductivity_over_relaxation_time_by_axis_1e18_per_ohm_m_s": {"a": {"600 K": 0.0043, "900 K": 0.089}, "c": {"600 K": 0.0075, "900 K": 0.14}}, "undoped_carriers_of_each_sign_per_cm3": {"600 K": 3.7e+16, "900 K": 7.9e+17}, "fermi_level_above_the_conduction_band_bottom_eV": {"300 K": [-0.08, -0.02, 0.07, 0.31], "600 K": [-0.23, -0.1, 0.03, 0.3], "900 K": [-0.36, -0.21, -0.02, 0.29]}, "conductivity_mass_in_electron_masses": {"300 K": [0.37, 0.37, 0.38, 0.45], "600 K": [0.39, 0.39, 0.4, 0.46], "900 K": [0.41, 0.41, 0.42, 0.47]}, "seebeck_mass_in_electron_masses": {"300 K": [1.0, 1.0, 1.0, 1.2], "600 K": [1.1, 1.1, 1.1, 1.2], "900 K": [1.1, 1.1, 1.1, 1.1]}, "highest_power_factor_over_relaxation_time_1e10_W_per_m_K2_s": {"300 K": 12, "600 K": 34, "900 K": 60}, "doping_at_that_power_factor_per_cm3": {"300 K": 1e+20, "600 K": 3e+20, "900 K": 5e+20}, "seebeck_coefficient_at_that_power_factor_microvolt_per_K": {"300 K": -130, "600 K": -128, "900 K": -140}, "gap_of_these_bands_eV": 0.74}, "structure": {"cell": {"a": 3.346, "c": 16.722}, "sites": [["Sc", "2a", 0, 0, 0], ["Al", "2c", "1/3", "2/3", 0.25], ["Al", "4f", "1/3", "2/3", 0.6295], ["C", "2d", "1/3", "2/3", 0.75], ["C", "4f", "1/3", "2/3", 0.0869]], "relaxed_in": "r²SCAN", "starting_structure": "a calculated one from the Materials Project"}, "ground_state": {"method": "r²SCAN", "program": "dft", "energy_above_hull_meV_per_atom": 0, "magnetic_order": "none"}, "notes_on_the_results": {"notes": ["The bands are r²SCAN's, corrected by a fit to HSE06's own levels at 44 k-points. Near the edges the fit misses a point that is left out of it by about 1 meV, on average.", "The bands have a gap of 0.74 eV, against a gap of 0.29 eV in r²SCAN with spin–orbit coupling.", "The sums count the calculated bands' states within 1.2 eV of the band edges, with BoltzTraP2's limit on the Fermi function's argument (fd._FD_XMAX) set to 60. For the second set, our script finds the mean squared velocity at each energy in bins of 0.005 meV, on up to eight randomly shifted k-meshes.", "BoltzTraP2 interpolated the bands from 226 k-points that symmetry leaves distinct, and misses further points near the edges by about 1 meV. The crystal's lattice planes lie up to 16.7 Å apart, so each k-point near a band edge was put on a line of 12 across the zone, at right angles to those planes. As a check, the sums were repeated with lines of half as many, and with a Fourier series that is smoother from one line to the next, each time with other random shifts. That changes the given tables of Seebeck coefficients and conductivities by 5% or less, with a coefficient's size taken as at least 86 μV/K and at most 500. Any that it changes by over 5%, or doesn't give, is null, as is an axis's coefficient wherever its conductivity is. So is any mass or power factor that rests on one, or itself changes by over 10%, or whose best doping isn't settled.", "The undoped crystal's own electrons and holes change the coefficient by 10 μV/K or more up to 10¹⁸ per cm³ at 900 K, and the second set's often at heavier doping and lower temperature too. Those values hang on the gap, and on giving electrons and holes the same relaxation time.", "The undoped values hang on the gap, and the coefficient above all on the assumption that electrons and holes have the same relaxation time. At 600 and 900 K the two sets disagree even in its sign, so the bands alone don't settle it. At 600 K they hold only for a perfect crystal, since a real one's defects can outnumber so few carriers. At 300 K so few carriers cross the gap that they aren't given.", "The remaining notes are on the crystal's structure and ground state.", "The crystal's relaxation began in space group P6_3mc with 14 atoms in the primitive cell, and ended within 0.03 Å of the higher symmetry of space group P6_3/mmc."]}, "run_times": {"this_property": ["r²SCAN+SOC single point with band energies, 4 runs (14 atoms, 162 k-points): from 11 s (bands at 42 k-points) to 20 s (bands at 82 k-points) on 16 vCPUs (AMD EPYC), summing to 54 s.", "Gaussian-process model of a hybrid's correction to the bands, 3 runs: 1 s each on 4 vCPUs (AMD EPYC), summing to 3 s.", "HSE06+SOC single point with band energies, 2 runs (14 atoms, 72 k-points, light settings): 2.4 min (bands at 12 k-points) and 2.9 min (bands at 18 k-points) on 16 vCPUs (AMD EPYC).", "r²SCAN+SOC single point with band energies (14 atoms, 162 k-points, bands at 116 k-points): 21 s on 16 vCPUs (Intel Xeon).", "BoltzTraP2, band interpolation and Boltzmann transport, 3 runs (14 atoms, 8 bands): from 14 s (226 irreducible k-points) to 15 s (184 irreducible k-points) on 4 vCPUs (AMD EPYC), summing to 44 s.", "Together these used 1.8 vCPU-hours."]}}